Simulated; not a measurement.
{"formula": "Ag3SbBr2F6", "space_group": "C2/m", "property": "core-level shift in X-ray photoemission", "of": {"line": "Br 3d", "reference": "BiOBr, in space group 129"}, "method": {"name": "r²SCAN without spin–orbit coupling, with a core electron taken out of one atom in a supercell of 48 atoms, and the valence electrons relaxed (ΔSCF). Our own script subtracts the reference crystal's result", "program": "VASP 6.6.1, with our DFT code and pydefect 0.10.1 for a charged supercell's images", "known_error": "Our only tests on halogens were five lines of Cl, Br and I in semiconductors without moments, whose shifts lay from 0.3 eV below rough measured ones to 1.7 above them."}, "notes": ["The hole leaves the supercell charged. The screening part includes a correction of +0.60 eV for its periodic images, with the electrons' permittivity of 2.9 to 3.4 that our DFT code gives in r²SCAN.", "Counted from the valence band's top, as the known error's measurements of such crystals are too, a shift tells as much of that top as of the atom's charge. Counted from the Fermi level, as most spectra are, the line would lie higher by up to that top's real distance from the conduction band. The top is r²SCAN's, whose error differs between kinds of state, so a small shift between two crystals with unlike tops may be the functional's.", "The reference is counted from its valence band's top, so the shift is higher than it would be from its Fermi level, by up to its gap. The reference's hole is corrected for its periodic images, and that is subtracted with it.", "A positive shift is a higher binding energy than the reference's. The initial-state part is from the level's depth in the ground state, and the screening part is positive where the hole is screened less well than in the reference. Satellites, vibrations and surfaces are left out.", "The level's depth is from the crystal's own cell, and the screening part from two runs of the supercell with the same settings, with the hole and without. There the hole's atom is a species of its own, and the others may have softer PAW files.", "The reference was calculated at its measured structure.", "The remaining notes are on the crystal's structure and ground state.", "r²SCAN puts Cu's and Ag's filled d levels too high, so such a compound's gap is typically 1 to 2 eV too narrow, and can close."], "structure": {"cell": {"a": 13.752, "b": 7.054, "c": 4.722, "beta": 92.15}, "sites": [["Ag", "2a", 0, 0, 0], ["Ag", "4f", 0.25, 0.25, 0.5], ["Sb", "2d", 0, 0.5, 0.5], ["Br", "4i", 0.1865, 0, 0.1392], ["F", "4i", 0.3896, 0, 0.7284], ["F", "8j", 0.0602, 0.3072, 0.7266]], "relaxed_in": "r²SCAN", "starting_structure": "a calculated one from the Alexandria database"}, "values": {"binding_energy_from_the_valence_band_top_eV": 67.97, "binding_energy_shift_eV": 1.67, "initial_state_part_eV": 1.19, "screening_part_eV": 0.49, "counted_from": "the valence band's top", "reference_counted_from": "the valence band's top"}, "ground_state": {"method": "r²SCAN", "program": "our DFT code", "energy_above_hull_meV_per_atom": 2, "magnetic_order": "none"}, "notes_on_the_results": {"notes": ["The binding energy is that of Br 3d5/2, on a scale that puts BiOBr at 66.3 eV, which we worked out from the spectra of Bhachu et al., 2016. That value is good only to about half an eV."]}, "run_times": {"this_property": ["Our DFT code, r²SCAN DFPT permittivity and Born charges with their ground state (12 atoms, 90 k-points, further k-points of its own for the field's response): 2.5 min on 16 vCPUs (Intel Xeon).", "Our DFT code, r²SCAN DFPT permittivity and Born charges with their ground state (6 atoms, 144 k-points, further k-points of its own for the field's response): 27 s on 4 vCPUs (Intel Xeon Platinum 8259CL).", "pydefect, image-charge correction, 2 runs: 1 to 2 s each on 4 vCPUs (AMD EPYC).", "Its runs, timed or not, include those on its reference."]}}